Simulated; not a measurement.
{"formula": "NaRuO2", "space_group": "C2/m", "property": "band gap", "method": {"name": "HSE06, without phonons or spin–orbit coupling", "program": "dft", "known_error": "In our one test on a magnet of a 4d or 5d metal HSE06's gap was about 2 eV wider than the measured one, and in 44 magnetic insulators of 3d metals it missed by 0.7 eV on average."}, "notes": ["The least direct gap is taken within one spin.", "HSE06's band edges were sought on its k-mesh, at points where the ground state's bands lie at or near their edges, and where its own levels pointed to a narrower gap. So a place that symmetry doesn't fix is usually taken from those bands, and is only rough.", "An atomic sphere holds only a third to three quarters of a 4d or 5d ion's spin.", "Coordinates of k are in the reciprocal axes of the conventional cell.", "The remaining notes are on the crystal's structure and ground state.", "Without a U, r²SCAN can turn an insulating oxide or halide with moments into a metal.", "r²SCAN can give a metal moments that are too large, or that the real one lacks, and can choose the wrong order."], "caution": "Some of these results are doubtful; see the notes after them.", "values": {"band_gap_eV": 0.97, "gap_type": "indirect", "valence_top_at": "near k = (0.93, 0.22, 0)", "conduction_bottom_at": "near k = (1, 0.16, 0)", "least_direct_gap_eV": 1.05, "least_direct_gap_at": "near k = (1, 0.19, 0)", "sizes_of_the_largest_moments_within_atomic_spheres_μB": {"Ru": 0.68}}, "structure": {"cell": {"a": 5.548, "b": 2.983, "c": 5.48, "beta": 108.26}, "sites": [["Na", "2a", 0, 0, 0], ["Ru", "2d", 0, 0.5, 0.5], ["O", "4i", 0.2377, 0, 0.7048]], "relaxed_in": "r²SCAN", "starting_structure": "a measured one from the Crystallography Open Database"}, "ground_state": {"method": "r²SCAN", "program": "dft", "energy_above_hull_meV_per_atom": 62, "band_gap_eV": 0.0, "magnetic_order": "ferromagnetic", "kind_of_order_is_decided_in_this_method": false}, "notes_on_the_results": {"notes": ["At their nearest, the two edges' k-points lie 0.16 Å⁻¹ apart.", "Both edges belong to the minority spin.", "HSE06 can hold up moments and open a false gap in a compound of a 4d or 5d metal that is really a metal, as many ruthenates and molybdates are.", "The structure was relaxed as a metal's, since r²SCAN leaves it no gap.", "The remaining notes are on the crystal's structure and ground state.", "The crystal's relaxation began in space group R-3m with 4 atoms in the primitive cell, and didn't keep that symmetry.", "The magnetic order is undecided, since an order that lay near or below parallel spins in rougher runs has no final run on this structure.", "The ground state leaves out spin–orbit coupling, which is strong on Ru, and can change or remove the moments, and with them the order and any gap."]}, "run_times": {"this_property": ["HSE06 single point with band energies, 4 runs (4 atoms, 375 k-points, spin-polarised): from 25 s (bands at 10 k-points) to 33 s (bands at 14 k-points) on 16 vCPUs (AMD EPYC), summing to 1.9 min."]}}